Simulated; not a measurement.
{"formula": "In2O3", "space_group": "Pbcn", "property": "point defect", "of": {"defect": "C on O's site", "site": ["O", "8d", 0.1508, 0.3903, 0.3955]}, "method": {"name": "r²SCAN supercell at one k-point, searched from several starting structures in PBEsol, corrected for its size, and set against HSE06's band edges", "program": "VASP 6.6.1, with our DFT code for the band edges and the permittivity, and pydefect 0.10.1 for the correction", "known_error": "Twenty-four acceptors' levels were 0.26 eV from measured ones on average, and mostly too deep; formation energies were 0.5 eV off for Schottky and Frenkel pairs, nearly all in halides, and a like calculation of neutral oxygen vacancies was 0.8 eV off."}, "notes": ["The remaining notes are on the crystal's structure and ground state.", "The gap of an oxide of Zn, Cd, In or tetravalent Sn in r²SCAN is often half the real one."], "caution": "Some of these results are doubtful; see the notes after them.", "structure": {"cell": {"a": 7.974, "b": 5.516, "c": 5.611}, "sites": [["In", "8d", 0.1146, 0.2475, 0.0288], ["O", "4c", 0, 0.9573, 0.25], ["O", "8d", 0.1508, 0.3903, 0.3955]], "relaxed_in": "r²SCAN", "starting_structure": "a calculated one from the Materials Project"}, "values": {"host_band_gap_eV": 2.48, "stable_charges": [4, 3, 2, 1, 0], "further_charges_may_be_stable": true, "transition_levels": [{"charges": "+4/+3", "above_valence_band_eV": 2.25, "below_conduction_band_eV": 0.22, "kind": "shallow donor"}, {"charges": "+3/+2", "above_valence_band_eV": 2.35, "below_conduction_band_eV": 0.12, "kind": "shallow donor"}, {"charges": "+2/+1", "above_valence_band_eV": 2.42, "below_conduction_band_eV": 0.06, "kind": "shallow donor"}, {"charges": "+1/0", "above_valence_band_eV": 2.46, "below_conduction_band_eV": 0.01, "kind": "shallow donor"}], "formation_energy_with_fermi_level_at_valence_band_top_eV": {"+4": -5.17, "+3": -2.92, "+2": -0.56, "+1": 1.86, "0": 4.32}, "formation_energy_with_fermi_level_in_mid_gap_eV": null, "growth_for_these_energies": {"favours_the_defect": "most", "chemical_potentials_from_elements_at_0_K_eV": {"C": 0.0, "O": -2.87}, "in_equilibrium_with": ["elemental C", "solid InO from Alexandria"]}}, "ground_state": {"method": "r²SCAN", "program": "our DFT code", "energy_above_hull_meV_per_atom": 39, "magnetic_order": "none"}, "notes_on_the_results": {"notes": ["Charges from +4 to −2 were calculated, in a supercell of 80 atoms whose images lie 11.0 Å apart. There, at one mean-value k-point, away from Γ, VASP relaxed 23 defect structures with PBEsol, and then, with r²SCAN, the best at each charge that the defect held. A relaxation stops, often at its first step in the second functional, once it is predicted to gain under 4 meV more in the first or 8 meV in the second, and that gain is counted. One that runs out of steps may have up to 50 meV left. The size correction (after Kumagai and Oba) uses a static permittivity of 12.1 to 15.0 by axis. Of two sites it is on the one that is lowest at a charge of −2, by 0.40 eV in PBEsol. Its other charges were started only there, and on another site its levels may differ.", "Aligned by the mean electrostatic potential, HSE06's valence-band top lies 0.74 eV below r²SCAN's, and its conduction-band bottom 0.15 eV above r²SCAN's, whose gap is 1.59 eV with the supercell's settings. Unless it is said below, a deep level stays put while those edges move, so its depth changes by that edge's shift.", "The level (+4/+3) is shallow: no deeper state of its electron was found by a search that began in PBEsol, and a hydrogen-like model with a calculated band mass of 0.18 free-electron masses binds it by roughly 0.22 eV. The level (+3/+2) is shallow: no deeper state of its electron was found by a search that began in PBEsol, and a hydrogen-like model with a calculated band mass of 0.18 free-electron masses binds it by roughly 0.12 eV. The level (+2/+1) is shallow: no deeper state of its electron was found by a search that began in PBEsol, and a hydrogen-like model with a calculated band mass of 0.18 free-electron masses binds it by roughly 0.055 eV. The level (+1/0) is shallow: no deeper state of its electron was found by a search that began in PBEsol, and a hydrogen-like model with a calculated band mass of 0.18 free-electron masses binds it by roughly 0.014 eV.", "At a charge of +4, it has 2 O at 1.29 to 1.32 Å and 1 In at 2.29 Å, where O had 4 In at 2.15 to 2.30 Å (of which 3 In are now 2.69 to 3.12 Å away), and lies 1.2 Å off the site, and one O atom has moved 1.0 Å towards the defect's site.", "At a charge of 0 it or the atoms near it can rearrange, but the best such structure that was found misses being stable by 0.76 eV where it comes nearest: it has 1 O at 1.55 Å and 3 In at 2.06 to 2.25 Å, where O had 4 In at 2.15 to 2.30 Å (of which 1 In is now 3.38 Å away), and lies 1.0 Å off the site.", "These numbers aren't settled, and are only for information. In mid-gap the formation energy came out at −0.22 eV.", "With the Fermi level at the valence-band top, the formation energy is 7.40 eV at a charge of −1 and 10.80 eV at −2. By these runs those charges are never stable, and in a larger cell the defect may not keep them.", "O₂ is taken as no richer than at 1000 K and 1 bar, and all else is at 0 K. With the Fermi level less than 1.29 eV above the valence-band top its energy is below zero, so it would form until it had pushed the Fermi level back.", "The size correction reaches 1.9 eV, so the energy at a charge of +4 is less sure. No charge more positive than +4 was calculated, though it may reach one, so a level may be missing, and the formation energy too high. Only the nearest neighbours are listed, so longer bonds may be left out. HSE06 often makes so wide a gap too narrow, by a few tenths of an eV or, in the widest, by over 2 eV, so levels may lie further from one edge or both than is given, and one just inside the true gap may be missed. The edges' error also passes into the formation energies of charged states, and of those with a shallow or localised carrier.", "The remaining notes are on the crystal's structure and ground state.", "The crystal lies 39 meV per atom above another structure of this formula, a measured one (COD 2310009) in space group Ia-3."]}, "run_times": {"this_property": ["Our DFT code, r²SCAN single point (20 atoms, 36 k-points): 10 s on 4 vCPUs (AMD EPYC).", "Our DFT code, HSE06 single point with band energies (20 atoms, 32 k-points, bands at 2 k-points): 2.6 min on 16 vCPUs (Intel Xeon).", "Our DFT code, r²SCAN single point with band energies (20 atoms, 90 k-points, bands at 4 k-points): 10 s on 4 vCPUs (AMD EPYC).", "Our DFT code, r²SCAN DFPT Γ-point phonons, permittivity and Born charges with their ground state (20 atoms, 72 k-points, further k-points of its own for the field's response): 2.3 min on 16 vCPUs (AMD EPYC).", "pydefect, finite-size charge corrections, 26 runs: 2 to 4 s each on 4 vCPUs (AMD EPYC), summing to 73 s.", "Its runs, timed or not, include those on the perfect crystal, and any on an element, but not those behind its hull of competing phases."]}}